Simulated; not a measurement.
{"formula": "Pu4ZrO10", "space_group": "R-3m", "property": "orbital make-up of the electronic states", "method": {"name": "r²SCAN+U (U = 1 eV on Pu), with Löwdin's projections of the states", "program": "dft", "known_error": "We haven't tested it with a U on an f shell, and without a U another choice of orbitals often changes a share by 10 to 60% of itself, and typically moves a centre by 0.1 eV, or by 0.3 for an early metal's d and 0.7 for a metal's p."}, "notes": ["The DFT code projects the states on free atoms' orbitals, made orthogonal by Löwdin's method, and our own script averages over energy, so counts and shares are approximate.", "A shell's centre is the mean energy of the middle 80% of its filled states, over all its element's atoms, and its marks are the means around their 10% and 90% points. Its count includes its share of the bonds, so a formally empty shell has one too.", "What a shell has below the lowest energy that is counted, as in the 2s bands of N, O and F, is left out, so its count can be short.", "Energies are from the valence-band top, and states are counted down to −12 eV. A shell may have gaps between its marks, so its centre is a mean and needn't be a level. Weight in a distant band can pull a mark far out, and the centre too.", "The U lowers the filled states of the shell that it acts on and raises the empty ones, so these figures depend on its size.", "In reality the 5f states of Pu are much changed by spin–orbit coupling and by correlation, which are left out, so their figures are only a rough guide.", "The shares of the highest filled and the lowest empty state are means over any states that are degenerate with them. Those within 0.3 eV can differ, since a flatter band nearby can outweigh that state.", "The rest of the states lies in shells that aren't named, such as most elements' outer s, or in no orbital, as between the atoms. Most metals' empty p shells aren't projected on, so their neighbours' counts and shares take in part of that weight.", "The d shell of Pu is wide enough to take in part of the neighbours' states, so its weight in the filled states can be too high.", "The remaining notes are on the crystal's structure and ground state.", "r²SCAN+U can choose the wrong magnetic order, or give one to a crystal that really has none."], "caution": "The crystal's structure or ground state is in some doubt; see the notes after the results.", "structure": {"cell": {"a": 3.791, "c": 46.175}, "sites": [["Pu", "6c", 0, 0, 0.2011], ["Pu", "6c", 0, 0, 0.3973], ["Zr", "3a", 0, 0, 0], ["O", "6c", 0, 0, 0.0465], ["O", "6c", 0, 0, 0.1489], ["O", "6c", 0, 0, 0.2524], ["O", "6c", 0, 0, 0.3475], ["O", "6c", 0, 0, 0.4487]], "relaxed_in": "r²SCAN+U (U = 1 eV on Pu)", "starting_structure": "a calculated one from the Alexandria database"}, "values": {"filled_shells": {"Pu 6d": {"electrons_per_atom": 1.3, "centre_eV": -4.2, "lower_mark_eV": -5.2, "upper_mark_eV": -2.3}, "Pu 5f": {"electrons_per_atom": 4.7, "centre_eV": -1.78, "lower_mark_eV": -3.6, "upper_mark_eV": -0.7}, "Zr 4d": {"electrons_per_atom": 1.7, "centre_eV": -3.98, "lower_mark_eV": -5.2, "upper_mark_eV": -1.8}, "O 2p": {"electrons_per_atom": 4.7, "centre_eV": -3.19, "lower_mark_eV": -4.9, "upper_mark_eV": -1.4}}, "shares_within_0.3_eV_of_the_valence_band_top_percent": {"Pu 5f": 50, "O 2p": 44, "Pu 6d": 1, "Zr 4d": 1, "the rest": 4}, "shares_within_0.3_eV_of_the_conduction_band_bottom_percent": {"Pu 5f": 93, "O 2p": 3, "Pu 6d": 2, "the rest": 1}, "shares_of_the_highest_filled_state_percent": {"Pu 5f": 50, "O 2p": 43, "Zr 4d": 2, "Pu 6d": 1, "the rest": 4}, "shares_of_the_lowest_empty_state_percent": {"Pu 5f": 95, "O 2p": 2, "Zr 4d": 1, "Pu 6d": 1, "the rest": 1}}, "ground_state": {"method": "r²SCAN+U", "program": "dft", "energy_above_hull_meV_per_atom": 29, "magnetic_order": "antiferromagnetic"}, "notes_on_the_results": {"notes": ["The remaining notes are on the crystal's structure and ground state.", "The ground state's moments on plutonium are the spins alone, without the orbital moments that spin–orbit coupling brings. The real moments on plutonium, and their order, may be quite different, or they may vanish.", "In rougher runs, whose k-points may differ, another magnetic order lies only 2.6 meV per Pu above the one that is given, and has a gap in r²SCAN+U that is about 0.4 eV wider.", "An order of the f orbitals shifts atoms by up to 0.06 Å, which is averaged out in the structure that is given.", "The electrons with a U may settle in several states, and this is the lowest that a search found in this cell."]}, "run_times": {"this_property": ["r²SCAN+U single point with density of states (15 atoms, 8×8×8 k-mesh, 17×17×17 k-mesh for the density of states, spin-polarised): 27 min on 16 vCPUs (Intel Xeon)."]}}